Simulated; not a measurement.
{"formula": "Y2FeRu3", "space_group": "R-3m", "property": "Mössbauer parameters", "of": {"nucleus": "99Ru"}, "method": {"name": "r²SCAN", "program": "dft", "known_error": "In our tests its isomer shifts missed 11 measured ones by 0.06 mm/s on average, of a range of 1.9."}, "notes": ["The parameters are for atoms at rest. Velocities are for the γ ray of 89.4 keV. The coupling is eQVzz, for the excited level's tabulated quadrupole moment Q of +231 mb (Stone, IAEA, INDC(NDS)-0833, 2021).", "The hyperfine field rests on the calculated magnetic order, leaves out its orbital and dipolar parts, which can be as large, and isn't given as a value. In our tests on two oxides, with parallel spins, it was 0.9 and 2.9 times the measured one.", "The isomer shift is against Ru metal, from the density at the nucleus by a straight line that is fitted to the measured shifts of 11 sites. Four of those are complex ions, which we calculated in salts of our own choice. We haven't compared this nucleus's calculated couplings with measured ones.", "The gradients are those of the magnetic state, whose order, uneven filling of the orbitals or slight distortion can give a site a gradient or an asymmetry that the structure's symmetry forbids.", "The remaining notes are on the crystal's structure and ground state.", "r²SCAN can give a metal moments that are too large, or that the real one lacks, and can choose the wrong order."], "structure": {"cell": {"a": 5.368, "c": 12.565}, "sites": [["Y", "6c", 0, 0, 0.3752], ["Fe", "3a", 0, 0, 0], ["Ru", "9d", 0.5, 0, 0.5]], "relaxed_in": "r²SCAN", "starting_structure": "a calculated one from the Alexandria database"}, "values": {"sites": {"Ru": {"isomer_shift_mm_per_s": 0.14, "quadrupole_coupling_mm_per_s": 0.26, "Vzz_1e21_V_per_m2": 3.41, "asymmetry": 0.63, "Vzz_axis": "at 55° to its shortest bond (to Fe)", "contact_hyperfine_field_T": null}}}, "ground_state": {"method": "r²SCAN", "program": "dft", "energy_above_hull_meV_per_atom": 0, "magnetic_order": "ferromagnetic"}, "notes_on_the_results": {"notes": ["At Ru the calculation gives a contact hyperfine field of −4.6 T, counted as positive along the crystal's net spin moment.", "By Löwdin's projections, Ru's d orbitals hold 7.39 electrons, and dxy + dx²−y² − (dxz + dyz)/2 − dz² is −0.13, with z along the axis of Vzz. These counts move charge from anions to cations, so they compare only between sites with like neighbours, and to about 0.03 electron. A positive imbalance makes Vzz more positive, but uneven p orbitals, which aren't counted, often outweigh it."]}, "run_times": {"this_property": ["r²SCAN single point with electric field gradients, 2 runs (6 atoms, spin-polarised): 38 s (12×12×12 k-mesh) and 69 s (16×16×16 k-mesh) on 16 vCPUs (AMD EPYC).", "r²SCAN single point (6 atoms, 1,024 k-points, spin-polarised): 73 s on 4 vCPUs (AMD EPYC).", "Together these used 33 vCPU-minutes."]}}